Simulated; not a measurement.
{"formula": "MoNi2Rh", "space_group": "Pnma", "property": "optical response and colour of a metal", "method": {"name": "r²SCAN", "program": "dft", "known_error": "In our tests on 21 metals, its reflectance near 633 nm missed the measured one by 4 percentage points in the median, but by 19 to 28 in copper, TiN and AuAl₂, and in an earlier test by 38 in VN."}, "notes": ["The spectrum is that of independent particles, without local fields or spin–orbit coupling. The free electrons' damping isn't calculated, but taken as 0.1 eV. The transitions between bands are smeared by 0.1 eV, and their lifetimes, which would smooth peaks and dips, are left out.", "A reflectance is a flat surface's at normal incidence, and the colour is that of its mirror reflection in daylight. They and ε are means over polarisations. The film is free-standing and has that mean ε, and the sunlight is AM1.5G. The sphere is far smaller than the wavelength, and a value for a range is a mean over photon energy.", "The lowest plasmon is taken as the first energy at which ε₁ rises through zero with an ε₂ under 2, or under 5 if that zero is sharp. The strongest peak of energy loss can lie far higher. Over 8 eV ε₁ often grazes zero, so the plasmon can be many eV wide, and another zero could have counted. Its energy hasn't been tested against measurement."], "values": {"unscreened_plasma_energy_of_free_electrons_eV": 3.25, "least_unscreened_plasma_energy_over_polarisations_eV": 2.59, "polarisation_of_plasmon_and_onset": "along c", "lowest_plasmon_eV": 9.87, "interband_onset_eV": null, "reflectance_percent": {"450 nm": 70, "550 nm": 66, "633 nm": 65, "650 nm": 65}, "permittivity_at_633_nm": {"ε1": 8.5, "ε2": 50}, "interband_ε2": {"0.5 eV": 70, "0.75 eV": 75, "1 eV": 58, "1.25 eV": 45, "1.5 eV": 43, "2 eV": 50, "3 eV": 28, "5 eV": 8.6}, "colour_CIELAB": {"L*": 85, "a*": 0, "b*": -3, "C*": 3}, "sunlight_absorbed_by_an_opaque_piece_percent": 34, "daylight_through_a_10_nm_film_percent": 7, "width_of_hyperbolic_range_eV": 0.0, "absorption_of_a_small_sphere_in_water_um2_per_um3": {"400 to 700 nm": 6.3, "700 to 1350 nm": 2.6}, "mean_interband_ε2_from_800_to_2500_nm": 57}, "structure": {"cell": {"a": 9.137, "b": 4.211, "c": 5.171}, "sites": [["Mo", "4c", 0.0771, 0.25, 0.2457], ["Ni", "4c", 0.0821, 0.25, 0.7583], ["Ni", "4c", 0.3364, 0.25, 0.4973], ["Rh", "4c", 0.3311, 0.25, 0.9996]], "relaxed_in": "r²SCAN", "starting_structure": "a guess, made by putting other elements into another crystal's structure, and relaxing or resizing it with learned potentials"}, "ground_state": {"method": "r²SCAN", "program": "dft", "energy_above_hull_meV_per_atom": 0, "magnetic_order": "none"}, "notes_on_the_results": {"notes": ["The free electrons' plasma energy is 3.25 eV (2.6 along a, 3.4 along b and 3.6 along c). The plasmon is given for light polarised along c, where the crystal conducts best. That polarisation's ε₁ first rises through zero at 0.50 eV, but with an ε₂ of 88 that is too damped to count as a plasmon. The lowest zero that is sharp, or has little loss, is the plasmon at 9.87 eV.", "For light polarised along c, the ε₂ of the transitions between bands is already over 1 at 0.3 eV, the lowest energy that is looked at, so no onset is given. A clear window, in which it stays under 1 just above the plasmon, is looked for only where the plasmon lies under 5 eV.", "At 633 nm, depending on the polarisation, it reflects 66% along a, 64% along b and 65% along c, a contrast of 2 points.", "The absorption of a small sphere of it in water has no strong, clear peak between 0.5 and 5 eV, but rises to 53 μm² per μm³ by 5 eV. The sphere's plasmon needs ε₁ near −3.5 and a small ε₂.", "From 2.16 eV to 2.41 eV, ε₁ is negative for one polarisation and positive for another, and that is the widest of several such stretches. But to count as hyperbolic it has to be larger in size than ε₂ in both, and no such range is 0.05 eV wide. Within that stretch it comes nearest at 2.29 eV, where ε is 4.5 + 50i along a, −2.1 + 46i along b and −4.0 + 45i along c."]}, "run_times": {"this_property": ["r²SCAN single point with independent-particle optics (16 atoms, 320 k-points, 160-point k-mesh for the optics, 280 bands, k·p interpolation between the k-points): 3.9 min on 4 vCPUs (AMD EPYC)."]}}